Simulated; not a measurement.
{"material": "amorphous Hf₄₄Ta₂₉Al₂₂Sc₅ oxide", "family": "amorphous high-κ oxides", "design": {"base": "Hf", "second": "Ta", "second_percent": 29, "third": "Al", "third_percent": 22, "fourth": "Sc", "fourth_percent": 5, "nitrogen": 0}, "nominal_atomic_percent": {"Al": 7.31, "Hf": 14.62, "O": 66.78, "Sc": 1.66, "Ta": 9.63}, "method": "One cell of this glass, which learned potentials quenched from the melt and DFT then relaxed. One cell's values scatter about the glass's. Springs kept the hot anions from pairing. So fast a quench leaves more disorder than a real glass has, and the composition may really crystallise or unmix. VASP then calculated the cells in r²SCAN+rVV10 at one k-point, without spin. A cell counts as relaxed if no force is over 0.15 eV/Å. A learned potential proposes how the ions follow a strain or a field, and directions in which it slides are pinned. That can leave one cell's modulus a fifth too high. The moduli are Voigt's averages, an upper bound. Neighbours are counted within 1.32 times the cation's usual distance to its three nearest anions, and their means are over the cations. The mean bond length averages each kind of bond's median. The formation energy is from the elements' crystals and molecules, whose runs had their own cutoff and k-meshes, with no correction. The electrons' responses are plain r²SCAN's. The spectrum is of independent electrons on a finer mesh, with the empty bands raised by HSE06's shift. Tauc's line is fitted where α is 30,000 to 200,000 per cm, and no gap is given where it ends well below the cells' lowest transitions. The index is at 633 nm, from ε∞ in a finite field, with that spectrum's dispersion.", "check_against_measurements": {"summary": "Against measurements on dense films and bulk glasses of oxides and oxynitrides, this method's mean error, and its root-mean-square error in a change, were: density 1% low and 5% (45 cases); Young's modulus 18% low and 21% (29 cases); index 1% high and 3% (34 cases); dielectric constant κ 3% low and 37% (76 cases); Tauc gap 13% low and 23% (31 cases, and 1 with no value). Over amorphous materials of all sorts, they were 1% high and 2% for 50 bond lengths, and 1% high and 13% for 53 coordination numbers. No formation energy or thermal conductivity was compared.", "properties": {"density": {"bar": "met", "least_change_taken_as_resolved": "12%"}, "Young's modulus": {"bar": "missed, with an error in a change of 21% (23% among films), against a bar of 11% and 64% for predicting no change", "least_change_taken_as_resolved": "26%"}, "refractive index": {"bar": "missed, with an error in a change of 4.1% among films, against a bar of 3.5% and 19% for predicting no change", "least_change_taken_as_resolved": "7%"}, "dielectric constant κ": {"bar": "missed, with an error in a change of 37% (45% among films), against a bar of 15% and 90% for predicting no change", "least_change_taken_as_resolved": "57%"}, "Tauc gap": {"bar": "missed, with an error in a change of 23%, against a bar of 9% and 39% for predicting no change", "least_change_taken_as_resolved": "26%"}, "mean bond length": {"bar": "missed, with an error in a change of 2.7% among films, against a bar of 2% and 22% for predicting no change", "least_change_taken_as_resolved": "4%"}, "mean coordination number": {"bar": "missed, with an error in a change of 13% (15% among films), against a bar of 10% and 69% for predicting no change", "least_change_taken_as_resolved": "17%"}}}, "atoms_in_the_cell": {"Al": 7, "Hf": 14, "O": 64, "Sc": 2, "Ta": 9}, "density_g_per_cm3": 7.978, "youngs_modulus_gpa": 129.854, "mean_coordination": 5.906, "mean_bond_length_angstrom": 2.025, "formation_energy_ev_per_atom": -3.407, "static_dielectric_constant": 19.994, "refractive_index": 2.074, "tauc_gap_ev": 4.9, "bulk_modulus_gpa": 70.52, "shear_modulus_gpa": 54.419, "electronic_dielectric_constant": 4.166, "hse06_gap_between_levels_at_gamma_ev": 4.718, "failures": [], "structure_from_the_learned_potential": {"cubic_cell_side_angstrom": 10.486, "positions_angstrom": {"Al": [[1.12, 7.271, 7.318], [2.794, 6.36, 1.608], [8.328, 5.278, 2.617], [6.431, 2.682, 9.824], [5.329, 9.486, 3.219], [7.92, 9.457, 3.141], [6.737, 9.827, 6.209]], "Hf": [[6.985, 2.032, 2.853], [4.944, 0.606, 8.473], [1.372, 2.178, 9.172], [3.077, 5.859, 4.978], [6.574, 9.84, 0.379], [6.174, 6.122, 10.177], [3.793, 3.272, 0.565], [8.44, 7.848, 8.444], [2.256, 8.708, 3.518], [8.993, 0.696, 8.179], [0.722, 4.116, 2.921], [0.025, 1.008, 3.397], [2.916, 8.435, 10.095], [9.142, 6.876, 5.051]], "O": [[7.005, 3.804, 6.083], [6.514, 8.464, 2.219], [2.778, 7.966, 5.422], [5.617, 2.0, 4.398], [5.485, 2.673, 8.133], [4.658, 6.58, 6.252], [10.053, 7.547, 0.854], [2.282, 8.42, 8.063], [3.134, 4.073, 9.183], [5.941, 0.312, 2.11], [10.177, 2.797, 4.379], [9.357, 2.266, 6.918], [4.126, 4.177, 6.288], [5.668, 8.976, 7.362], [1.248, 0.184, 4.94], [4.57, 2.725, 2.353], [5.904, 5.292, 8.256], [1.396, 9.682, 10.285], [9.826, 5.524, 3.606], [3.688, 10.321, 3.444], [3.403, 1.92, 5.524], [10.235, 2.397, 1.872], [1.522, 2.763, 7.06], [8.486, 0.758, 3.52], [6.089, 0.909, 6.674], [4.561, 5.322, 3.714], [7.063, 0.593, 9.264], [2.322, 4.576, 1.705], [10.015, 1.456, 9.907], [10.364, 7.079, 8.539], [2.871, 8.328, 1.643], [0.273, 7.572, 5.864], [9.33, 9.48, 9.389], [8.035, 3.274, 9.146], [3.038, 1.238, 8.346], [4.528, 7.943, 3.612], [1.554, 4.456, 4.809], [6.906, 8.11, 9.854], [8.468, 9.885, 1.371], [1.988, 6.602, 0.003], [5.627, 4.151, 0.038], [7.307, 6.296, 3.921], [0.211, 3.896, 9.581], [0.618, 0.484, 7.759], [3.61, 10.076, 6.618], [2.311, 5.919, 7.121], [2.273, 2.048, 0.361], [9.061, 8.454, 3.921], [4.638, 9.588, 9.933], [7.085, 5.931, 1.497], [4.208, 7.02, 8.835], [6.581, 9.619, 4.493], [7.947, 6.898, 6.76], [1.917, 2.209, 3.193], [4.599, 6.407, 1.172], [9.658, 5.026, 6.522], [7.708, 3.741, 3.125], [2.079, 6.658, 3.287], [4.976, 1.689, 10.291], [0.656, 9.8, 2.454], [8.17, 5.985, 9.362], [9.59, 4.756, 1.242], [8.286, 9.66, 7.046], [7.539, 2.311, 0.857]], "Sc": [[7.851, 4.882, 7.609], [0.097, 5.937, 10.175]], "Ta": [[9.262, 3.062, 0.244], [0.066, 3.484, 6.078], [3.981, 8.136, 7.039], [3.996, 5.169, 7.937], [3.651, 1.721, 3.651], [2.116, 0.757, 6.579], [5.728, 6.571, 2.902], [10.229, 9.318, 0.64], [5.541, 2.785, 6.2]]}}, "structure_relaxed_by_dft": {"cubic_cell_side_angstrom": 10.417, "positions_angstrom": {"Al": [[1.141, 7.27, 7.191], [2.76, 6.338, 1.61], [8.317, 5.253, 2.599], [6.366, 2.634, 9.741], [5.22, 9.317, 3.217], [7.802, 9.416, 3.105], [6.75, 9.772, 6.147]], "Hf": [[6.881, 2.04, 2.813], [4.914, 0.578, 8.365], [1.365, 2.18, 9.133], [3.136, 5.845, 4.942], [6.451, 9.819, 0.385], [6.146, 6.105, 10.087], [3.759, 3.247, 0.581], [8.361, 7.864, 8.365], [2.092, 8.638, 3.574], [8.884, 0.78, 8.106], [0.745, 4.073, 2.889], [10.391, 0.994, 3.432], [2.848, 8.399, 10.06], [9.098, 6.859, 4.998]], "O": [[6.982, 3.82, 6.007], [6.414, 8.366, 2.174], [2.837, 7.962, 5.434], [5.558, 1.968, 4.376], [5.381, 2.673, 8.071], [4.687, 6.513, 6.248], [9.914, 7.528, 0.818], [2.282, 8.389, 8.008], [3.037, 3.991, 9.121], [5.84, 0.265, 2.157], [10.115, 2.799, 4.369], [9.322, 2.358, 6.889], [4.086, 4.154, 6.227], [5.74, 8.902, 7.329], [1.251, 0.117, 4.921], [4.579, 2.649, 2.331], [5.905, 5.251, 8.196], [1.35, 9.662, 10.213], [9.804, 5.486, 3.598], [3.612, 10.156, 3.485], [3.399, 1.86, 5.499], [10.156, 2.362, 1.878], [1.554, 2.716, 7.006], [8.369, 0.77, 3.531], [6.175, 0.944, 6.632], [4.567, 5.16, 3.683], [6.988, 0.605, 9.178], [2.354, 4.538, 1.703], [9.931, 1.442, 9.872], [10.296, 7.115, 8.401], [2.813, 8.294, 1.683], [0.39, 7.579, 5.667], [9.223, 9.479, 9.312], [7.964, 3.218, 9.066], [3.0, 1.214, 8.329], [4.5, 7.742, 3.642], [1.603, 4.424, 4.776], [6.846, 8.073, 9.798], [8.348, 9.875, 1.36], [1.931, 6.562, 0.014], [5.561, 4.115, 0.009], [7.312, 6.241, 3.883], [0.164, 3.884, 9.489], [0.575, 0.502, 7.708], [3.699, 10.042, 6.67], [2.319, 5.889, 7.075], [2.237, 2.016, 0.406], [8.985, 8.438, 3.863], [4.57, 9.499, 9.816], [7.072, 5.853, 1.455], [4.184, 6.931, 8.82], [6.491, 9.506, 4.463], [7.903, 6.881, 6.684], [1.897, 2.169, 3.186], [4.557, 6.35, 1.159], [9.671, 5.087, 6.489], [7.695, 3.709, 3.082], [2.05, 6.597, 3.288], [4.949, 1.615, 10.242], [0.598, 9.75, 2.438], [8.169, 5.959, 9.287], [9.573, 4.734, 1.246], [8.313, 9.629, 6.946], [7.451, 2.262, 0.832]], "Sc": [[7.86, 4.841, 7.548], [0.032, 5.931, 10.037]], "Ta": [[9.183, 3.042, 0.268], [0.152, 3.539, 6.026], [4.025, 8.079, 7.041], [3.979, 5.092, 7.91], [3.626, 1.64, 3.627], [2.106, 0.73, 6.581], [5.704, 6.442, 2.87], [10.107, 9.305, 0.629], [5.522, 2.79, 6.136]]}}, "run_times": ["melt and quench on the learned potential PET-MAD-S 1.6 (with VASP's single points, to correct its pressure), 6 runs (96 to 102 atoms): 6,196 to 7,152 s each on 4 vCPUs (AMD EPYC).", "r²SCAN+rVV10 relaxation in VASP, 6 runs (96 to 102 atoms): 322 to 759 s each on 16 vCPUs (AMD EPYC, Intel Xeon).", "r²SCAN response to a field in VASP, 4 runs (96 to 102 atoms): 909 to 2,084 s each on 16 vCPUs (AMD EPYC, Intel Xeon).", "r²SCAN+rVV10 force constants in VASP, 4 runs (96 to 102 atoms): 874 to 1,953 s each on 16 vCPUs (AMD EPYC, Intel Xeon).", "r²SCAN+rVV10 elastic constants in VASP, 6 runs (96 to 102 atoms): 818 to 1,471 s each on 16 vCPUs (AMD EPYC, Intel Xeon).", "HSE06 levels in VASP, 4 runs (96 to 102 atoms): 214 to 593 s each on 16 vCPUs (AMD EPYC, Intel Xeon).", "r²SCAN optical spectrum in VASP, 4 runs (96 to 102 atoms): 510 to 777 s each on 16 vCPUs (AMD EPYC, Intel Xeon)."]}